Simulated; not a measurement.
{"formula": "C3HO6Tb", "space_group": "Pnma", "property": "Bader charges", "method": {"name": "r²SCAN+rVV10, with Bader's analysis of the density", "program": "our DFT code", "known_error": "In our tests on ten compounds of lanthanides with 4f in the core, our DFT code's charge on the lanthanide was 0.03 to 0.08 e higher than VASP's, and no other element's differed by more."}, "notes": ["Sites are numbered by element in the order of the structure's list, and are given only where an element's atoms differ by 0.05 e or more.", "A Bader charge is not an oxidation state: in a salt it's usually smaller, and in an alloy it also counts how the atoms share the space.", "Our own script averages the atoms' charges, and gives any maximum of the density on a bond between two like atoms of a non-metal or metalloid to those atoms.", "The remaining notes are on the crystal's structure and ground state.", "Tb is calculated as trivalent, with its 4f electrons held in the core, so their moment and levels are left out. Its PAW file is pslibrary's, regenerated with an added f projector that was set by agreement with VASP.", "Tb's filled 4f level can really lie above the anions' bands, and narrow the gap greatly.", "The gap in r²SCAN+rVV10 is usually too narrow, unless a real 4f level lies inside it."], "values": {"mean_charges_e": {"Tb": 2.32, "H": 0.15, "C": 1.73, "O": -1.28}, "charges_of_unlike_sites_e": {"C1": 1.67, "C2": 1.76, "O1": -1.3, "O2": -1.29, "O3": -1.29, "O4": -1.25}, "mean_basin_volumes_Å3": {"Tb": 13.3, "H": 3.8, "C": 5.3, "O": 14.5}}, "structure": {"cell": {"a": 6.984, "b": 10.495, "c": 6.546}, "sites": [["Tb", "4c", 0.2017, 0.25, 0.1334], ["H", "4c", 0.2837, 0.25, 0.6192], ["C", "4c", 0.1281, 0.25, 0.6297], ["C", "8d", 0.0958, 0.5211, 0.9516], ["O", "4c", 0.0348, 0.25, 0.4629], ["O", "4c", 0.0543, 0.25, 0.8029], ["O", "8d", 0.0877, 0.6238, 0.8506], ["O", "8d", 0.24, 0.0456, 0.9794]], "relaxed_in": "r²SCAN+rVV10", "starting_structure": "a measured one from the Crystallography Open Database"}, "ground_state": {"method": "r²SCAN+rVV10", "program": "our DFT code", "energy_above_hull_meV_per_atom": 73, "magnetic_order_without_4f_moments": "none"}, "run_times": {"this_property": ["Our DFT code, r²SCAN+rVV10 single point with Bader charges (44 atoms, 90 k-points): 31 s on 16 vCPUs (AMD EPYC)."]}}